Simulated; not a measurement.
{"formula": "NaCuF5", "space_group": "C2/c", "property": "band gap", "method": {"name": "HSE06, without phonons or spin–orbit coupling", "program": "dft", "known_error": "In our tests on 44 magnetic insulators of 3d metals, HSE06 missed the measured gap, mostly an edge of absorption, by 0.7 eV on average, and was usually too wide."}, "notes": ["Coordinates of k are in the reciprocal axes of the conventional cell.", "The remaining notes are on the crystal's structure and ground state.", "r²SCAN can choose the wrong magnetic order, or give one to a crystal that really has none."], "structure": {"cell": {"a": 8.756, "b": 6.063, "c": 7.594, "beta": 115.1}, "sites": [["Na", "4e", 0, 0.4663, 0.25], ["Cu", "4a", 0, 0, 0], ["F", "4e", 0, 0.0501, 0.25], ["F", "8f", 0.0456, 0.284, -0.0031], ["F", "8f", 0.2154, 0.0625, 0.6136]], "relaxed_in": "r²SCAN", "starting_structure": "a calculated one from the Alexandria database"}, "values": {"band_gap_eV": 2.41, "gap_type": "indirect", "valence_top_at": "zone-boundary point k = (0.5, 0.5, −0.5)", "conduction_bottom_at": "zone-boundary point k = (1, 0, 0)", "least_direct_gap_eV": 2.5, "least_direct_gap_at": "zone-boundary point k = (1, 0, −0.5)", "sizes_of_the_largest_moments_within_atomic_spheres_μB": {"Cu": 0.59}}, "ground_state": {"method": "r²SCAN", "program": "dft", "energy_above_hull_meV_per_atom": 30, "band_gap_eV": 0.85, "magnetic_order": "antiferromagnetic"}, "run_times": {"this_property": ["HSE06 single point with band energies (14 atoms, 45 k-points, bands at 8 k-points, spin-polarised): 49 s on 16 vCPUs (Intel Xeon)."]}}